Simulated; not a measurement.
{"material": "monolayer MoSi₂N₄ on Pt(111)", "family": "contacts to monolayer semiconductors", "design": {"channel": "MoSi2N4", "contact": "Pt", "face": null}, "system": "monolayer MoSi₂N₄ on Pt(111)", "channel": "MoSi₂N₄", "contact": "Pt", "contact_structure": "fcc", "contact_face": "(111)", "method": "One unstrained sheet on a slab of the contact, relaxed in r²SCAN+rVV10 by our DFT code, with 0.1 eV of Gaussian smearing, from a structure that the learned potential PET-MAD had chosen and relaxed. The free sheet's HSE06 band edges, with spin–orbit shifts from r²SCAN in VASP, are placed by the electrostatic potential at the sheet's innermost atoms. The values are the cells' weighted mean.", "check_against_measurements": {"summary": "Against published spectra of 18 monolayers on clean conductors (such as those of Bruix et al.), hole barriers were 0.20 eV off (root mean square, and 0.64 at worst), and the change from one channel to another 0.13 eV off, while three monolayer transistors' electron barriers (Xing et al. and Liu et al.) were 0.16 to 0.63 eV under the calculated ones. The change from one contact to another is much less sure: in those spectra it was 0.23 eV off, no better than predicting no change (0.20), and in devices, mostly of thicker flakes that were calculated as one sheet, it was 0.34 eV off against 0.42, a gain that rests on one laboratory's series, with only 5 of 14 large calculated changes measured at half their size or more. One more measured contact gave no result, as its relaxation didn't settle. A later comparison, with one spectrum each of MoSSe, WSSe, PtTe₂, phosphorene, arsenene and PbI₂ (such as that of Sakano et al.), was worse: their hole barriers were 0.38 eV off (0.73 for phosphorene), and a change of channel 0.41 eV, against 0.73 for predicting none. Beyond those, only the dichalcogenides of Mo and W, PtSe₂, InSe and GaSe were compared. The other properties, the metallic compounds and most of the other contacts weren't.", "properties": {"electron barrier": {"bar": "missed, with an error of 0.23 eV in a change of contact in spectra, against 0.20 for predicting no change, though it met the bar in devices and, over all the spectra, for a change of channel", "least_change_taken_as_resolved": "0.45 eV"}, "hole barrier": {"bar": "missed, with an error of 0.23 eV in a change of contact in spectra, against 0.20 for predicting no change, though it met the bar in devices and, over all the spectra, for a change of channel", "least_change_taken_as_resolved": "0.45 eV"}}, "failed": {"a barrier's change between two contacts, against spectra": "an error in a change of 0.23 eV, against a bar of 0.40 and 0.20 for predicting no change, though it beat that against devices"}}, "limits": "This is an ideal, clean and static contact to an undoped sheet, unlike a metal that is evaporated straight onto one. The free sheet's edges are moved rigidly, which leaves out the contact's screening of the gap and the mixing of their states. Barriers read from transistors can be far lower. Only pure Fe, Co and Ni have spin, and no charge density wave is looked for, though a contact's free top layer can relax into one. The sheet can shift one thin slab's work function by up to about 0.3 eV.", "definitions": "The electron barrier is the sheet's conduction edge less the Fermi level, and the hole barrier the Fermi level less its valence edge. The spacing is between the two facing planes of atoms. The work of separation parts the two without letting either relax.", "free_sheet": {"structure": "MoSi₂N₄ type (α₁)", "lattice_A": [2.889, 2.889], "ionisation_energy_eV": 5.873, "electron_affinity_eV": 3.496}, "values": {"electron_barrier_eV": 1.414, "hole_barrier_eV": 0.963, "work_function_of_slab_underside_eV": 5.819, "vacuum_level_change_on_adding_sheet_eV": -0.921, "rigid_work_of_separation_J_per_m2": 0.552, "spacing_between_outer_planes_A": 3.109}, "cells": [{"contact_thickness": "4 planes", "contact_strains": [0.0002, 0.0002], "area_A2": 86.75, "weight": 0.5, "values": {"electron_barrier_eV": 1.421, "hole_barrier_eV": 0.956, "work_function_of_slab_underside_eV": 5.828, "vacuum_level_change_on_adding_sheet_eV": -0.924, "rigid_work_of_separation_J_per_m2": 0.55, "spacing_between_outer_planes_A": 3.109}, "largest_force_eV_per_A": 0.038, "structure_from_learned_potential": {"cell_A": [[0.0, 10.009, 0.0], [-8.668, -5.004, 0.0], [0.0, 0.0, 30.886]], "symbols": ["Mo", "N", "Si", "N", "N", "Si", "N", "Mo", "N", "Si", "N", "N", "Si", "N", "Mo", "N", "Si", "N", "N", "Si", "N", "Mo", "N", "Si", "N", "N", "Si", "N", "Mo", "N", "Si", "N", "N", "Si", "N", "Mo", "N", "Si", "N", "N", "Si", "N", "Mo", "N", "Si", "N", "N", "Si", "N", "Mo", "N", "Si", "N", "N", "Si", "N", "Mo", "N", "Si", "N", "N", "Si", "N", "Mo", "N", "Si", "N", "N", "Si", "N", "Mo", "N", "Si", "N", "N", "Si", "N", "Mo", "N", "Si", "N", "N", "Si", "N", "Pt", "Pt", "Pt", "Pt", "Pt", "Pt", "Pt", "Pt", "Pt", "Pt", "Pt", "Pt", "Pt", "Pt", "Pt", "Pt", "Pt", "Pt", "Pt", "Pt", "Pt", "Pt", "Pt", "Pt", "Pt", "Pt", "Pt", "Pt", "Pt", "Pt", "Pt", "Pt", "Pt", "Pt", "Pt", "Pt", "Pt", "Pt", "Pt", "Pt", "Pt", "Pt", "Pt", "Pt", "Pt", "Pt", "Pt", "Pt", "Pt", "Pt", "Pt", "Pt"], "positions_A": [[-15.333, -1.741, 20.386], [-15.334, -0.072, 21.645], [-15.334, -0.074, 23.38], [-13.889, -0.907, 23.885], [-15.334, -0.07, 19.124], [-15.334, -0.073, 17.384], [-13.892, -0.91, 16.905], [-12.444, -1.741, 20.386], [-12.445, -0.072, 21.645], [-12.445, -0.074, 23.38], [-11.0, -0.907, 23.886], [-12.446, -0.072, 19.124], [-12.445, -0.075, 17.383], [-10.999, -0.908, 16.913], [-13.889, 0.76, 20.383], [-13.89, 2.429, 21.644], [-13.889, 2.428, 23.379], [-12.444, 1.595, 23.885], [-13.89, 2.429, 19.122], [-13.888, 2.428, 17.382], [-12.444, 1.592, 16.901], [-15.333, 3.262, 20.384], [-15.334, 4.931, 21.646], [-15.334, 4.93, 23.38], [-13.888, 4.097, 23.885], [-15.332, 4.931, 19.128], [-15.331, 4.931, 17.389], [-13.885, 4.097, 16.904], [-11.0, 0.76, 20.385], [-11.001, 2.429, 21.645], [-11.0, 2.428, 23.38], [-9.555, 1.595, 23.886], [-11.003, 2.428, 19.127], [-10.998, 2.427, 17.389], [-9.553, 1.594, 16.917], [-12.445, 3.262, 20.384], [-12.445, 4.931, 21.645], [-12.444, 4.93, 23.38], [-10.999, 4.097, 23.885], [-12.446, 4.931, 19.127], [-12.442, 4.93, 17.388], [-10.997, 4.096, 16.912], [-13.889, 5.765, 20.386], [-13.89, 7.434, 21.646], [-13.889, 7.433, 23.38], [-12.444, 6.599, 23.886], [-13.889, 7.436, 19.129], [-13.889, 7.433, 17.39], [-12.443, 6.598, 16.913], [-8.11, 0.76, 20.387], [-8.111, 2.43, 21.647], [-8.11, 2.429, 23.381], [-6.665, 1.595, 23.886], [-8.112, 2.43, 19.133], [-8.11, 2.428, 17.398], [-6.666, 1.596, 16.918], [-9.556, 3.263, 20.386], [-9.556, 4.932, 21.646], [-9.555, 4.931, 23.38], [-8.11, 4.097, 23.886], [-9.557, 4.933, 19.128], [-9.554, 4.932, 17.389], [-8.112, 4.096, 16.914], [-11.0, 5.764, 20.386], [-11.0, 7.434, 21.646], [-11.0, 7.433, 23.38], [-9.554, 6.6, 23.885], [-11.0, 7.434, 19.129], [-10.999, 7.434, 17.39], [-9.555, 6.601, 16.909], [-8.11, 5.765, 20.384], [-8.11, 7.434, 21.645], [-8.11, 7.433, 23.38], [-6.665, 6.6, 23.884], [-8.109, 7.434, 19.124], [-8.11, 7.436, 17.384], [-6.666, 6.601, 16.898], [-9.554, 8.266, 20.386], [-9.556, 9.936, 21.646], [-9.555, 9.935, 23.381], [-8.11, 9.101, 23.885], [-9.555, 9.935, 19.13], [-9.554, 9.936, 17.393], [-8.108, 9.105, 16.91], [0.001, -0.002, 13.866], [-0.658, 2.696, 13.868], [-2.662, 0.77, 13.867], [-4.661, -1.146, 13.874], [-6.661, -3.079, 13.881], [-1.318, 5.389, 13.862], [-3.32, 3.464, 13.869], [-5.329, 1.549, 13.867], [-7.328, -0.377, 13.867], [-1.989, 8.084, 13.862], [-3.984, 6.159, 13.877], [-5.992, 4.238, 13.87], [-7.992, 2.313, 13.86], [-7.557, 3.85, 11.562], [-8.223, -3.465, 11.562], [-1.556, -0.385, 11.562], [-3.556, 7.699, 11.562], [-5.556, 5.774, 11.562], [-0.222, 4.234, 11.562], [-2.222, 2.31, 11.562], [-4.223, 0.385, 11.562], [-6.223, -1.54, 11.562], [-0.889, 6.929, 11.562], [-2.889, 5.004, 11.562], [-4.89, 3.08, 11.562], [-6.89, 1.155, 11.562], [-6.445, 2.695, 9.305], [-7.112, 5.389, 9.305], [-0.444, 8.469, 9.305], [-2.445, 6.544, 9.305], [-4.445, 4.619, 9.305], [-7.779, -1.925, 9.305], [-1.111, 1.155, 9.305], [-3.112, -0.77, 9.305], [-5.112, -2.695, 9.305], [-8.446, 0.77, 9.305], [-1.778, 3.85, 9.305], [-3.778, 1.925, 9.305], [-5.779, 0.0, 9.305], [-5.334, 1.54, 7.0], [-6.001, 4.234, 7.0], [-8.001, 2.31, 7.0], [-1.334, 5.389, 7.0], [-3.334, 3.465, 7.0], [-6.668, -3.08, 7.0], [0.0, 0.0, 7.0], [-2.0, 8.084, 7.0], [-4.0, 6.159, 7.0], [-7.334, -0.385, 7.0], [-0.667, 2.695, 7.0], [-2.667, 0.77, 7.0], [-4.667, -1.155, 7.0]]}, "structure_after_dft": {"cell_A": [[0.0, 10.009, 0.0], [-8.668, -5.004, 0.0], [0.0, 0.0, 30.886]], "symbols": ["Mo", "N", "Si", "N", "N", "Si", "N", "Mo", "N", "Si", "N", "N", "Si", "N", "Mo", "N", "Si", "N", "N", "Si", "N", "Mo", "N", "Si", "N", "N", "Si", "N", "Mo", "N", "Si", "N", "N", "Si", "N", "Mo", "N", "Si", "N", "N", "Si", "N", "Mo", "N", "Si", "N", "N", "Si", "N", "Mo", "N", "Si", "N", "N", "Si", "N", "Mo", "N", "Si", "N", "N", "Si", "N", "Mo", "N", "Si", "N", "N", "Si", "N", "Mo", "N", "Si", "N", "N", "Si", "N", "Mo", "N", "Si", "N", "N", "Si", "N", "Pt", "Pt", "Pt", "Pt", "Pt", "Pt", "Pt", "Pt", "Pt", "Pt", "Pt", "Pt", "Pt", "Pt", "Pt", "Pt", "Pt", "Pt", "Pt", "Pt", "Pt", "Pt", "Pt", "Pt", "Pt", "Pt", "Pt", "Pt", "Pt", "Pt", "Pt", "Pt", "Pt", "Pt", "Pt", "Pt", "Pt", "Pt", "Pt", "Pt", "Pt", "Pt", "Pt", "Pt", "Pt", "Pt", "Pt", "Pt", "Pt", "Pt", "Pt", "Pt"], "positions_A": [[-15.337, -1.744, 20.39], [-15.337, -0.076, 21.635], [-15.337, -0.077, 23.37], [-13.892, -0.911, 23.866], [-15.337, -0.075, 19.145], [-15.339, -0.076, 17.409], [-13.896, -0.911, 16.924], [-12.448, -1.745, 20.392], [-12.448, -0.076, 21.635], [-12.448, -0.077, 23.37], [-11.003, -0.911, 23.866], [-12.449, -0.077, 19.146], [-12.449, -0.079, 17.411], [-11.005, -0.913, 16.929], [-13.893, 0.758, 20.39], [-13.892, 2.425, 21.635], [-13.892, 2.425, 23.37], [-12.448, 1.592, 23.866], [-13.892, 2.425, 19.144], [-13.892, 2.425, 17.409], [-12.449, 1.588, 16.918], [-15.336, 3.26, 20.39], [-15.337, 4.928, 21.635], [-15.337, 4.928, 23.37], [-13.893, 4.093, 23.866], [-15.335, 4.927, 19.146], [-15.335, 4.928, 17.409], [-13.889, 4.093, 16.92], [-11.003, 0.757, 20.39], [-11.003, 2.425, 21.635], [-11.003, 2.425, 23.37], [-9.558, 1.591, 23.866], [-11.005, 2.424, 19.145], [-11.003, 2.424, 17.409], [-9.559, 1.59, 16.929], [-12.448, 3.259, 20.39], [-12.448, 4.927, 21.636], [-12.448, 4.927, 23.371], [-11.003, 4.093, 23.866], [-12.448, 4.927, 19.148], [-12.446, 4.927, 17.413], [-11.002, 4.092, 16.928], [-13.892, 5.762, 20.391], [-13.893, 7.43, 21.636], [-13.892, 7.43, 23.371], [-12.448, 6.596, 23.867], [-13.892, 7.431, 19.148], [-13.892, 7.429, 17.412], [-12.447, 6.595, 16.932], [-8.113, 0.757, 20.39], [-8.114, 2.426, 21.634], [-8.114, 2.425, 23.37], [-6.669, 1.591, 23.866], [-8.114, 2.426, 19.146], [-8.114, 2.426, 17.409], [-6.668, 1.592, 16.929], [-9.559, 3.259, 20.39], [-9.558, 4.927, 21.636], [-9.558, 4.927, 23.371], [-8.114, 4.093, 23.866], [-9.559, 4.928, 19.148], [-9.559, 4.929, 17.412], [-8.116, 4.096, 16.927], [-11.003, 5.762, 20.392], [-11.003, 7.43, 21.636], [-11.003, 7.43, 23.371], [-9.558, 6.596, 23.867], [-11.003, 7.43, 19.15], [-11.004, 7.43, 17.415], [-9.559, 6.598, 16.929], [-8.114, 5.762, 20.391], [-8.113, 7.43, 21.635], [-8.114, 7.43, 23.37], [-6.669, 6.596, 23.866], [-8.113, 7.43, 19.146], [-8.114, 7.432, 17.411], [-6.67, 6.598, 16.916], [-9.558, 8.264, 20.392], [-9.558, 9.932, 21.635], [-9.558, 9.932, 23.37], [-8.114, 9.098, 23.866], [-9.558, 9.931, 19.147], [-9.559, 9.931, 17.41], [-8.112, 9.099, 16.925], [0.002, -0.006, 13.815], [-0.666, 2.691, 13.812], [-2.668, 0.771, 13.808], [-4.671, -1.15, 13.822], [-6.667, -3.084, 13.827], [-1.329, 5.392, 13.813], [-3.327, 3.466, 13.81], [-5.335, 1.542, 13.812], [-7.338, -0.385, 13.818], [-1.999, 8.087, 13.815], [-3.994, 6.164, 13.825], [-5.994, 4.232, 13.82], [-8.0, 2.309, 13.811], [-7.557, 3.85, 11.53], [-8.223, -3.465, 11.53], [-1.556, -0.385, 11.53], [-3.556, 7.699, 11.53], [-5.556, 5.774, 11.53], [-0.222, 4.234, 11.53], [-2.222, 2.31, 11.53], [-4.223, 0.385, 11.53], [-6.223, -1.54, 11.53], [-0.889, 6.929, 11.53], [-2.889, 5.004, 11.53], [-4.89, 3.08, 11.53], [-6.89, 1.155, 11.53], [-6.445, 2.695, 9.286], [-7.112, 5.389, 9.286], [-0.444, 8.469, 9.286], [-2.445, 6.544, 9.286], [-4.445, 4.619, 9.286], [-7.779, -1.925, 9.286], [-1.111, 1.155, 9.286], [-3.112, -0.77, 9.286], [-5.112, -2.695, 9.286], [-8.446, 0.77, 9.286], [-1.778, 3.85, 9.286], [-3.778, 1.925, 9.286], [-5.779, 0.0, 9.286], [-5.334, 1.54, 7.007], [-6.001, 4.234, 7.007], [-8.001, 2.31, 7.007], [-1.334, 5.389, 7.007], [-3.334, 3.465, 7.007], [-6.668, -3.08, 7.007], [0.0, 0.0, 7.007], [-2.0, 8.084, 7.007], [-4.0, 6.159, 7.007], [-7.334, -0.385, 7.007], [-0.667, 2.695, 7.007], [-2.667, 0.77, 7.007], [-4.667, -1.155, 7.007]]}}, {"contact_thickness": "5 planes", "contact_strains": [0.0002, 0.0002], "area_A2": 86.75, "weight": 0.5, "values": {"electron_barrier_eV": 1.407, "hole_barrier_eV": 0.97, "work_function_of_slab_underside_eV": 5.809, "vacuum_level_change_on_adding_sheet_eV": -0.918, "rigid_work_of_separation_J_per_m2": 0.555, "spacing_between_outer_planes_A": 3.109}, "largest_force_eV_per_A": 0.039, "structure_from_learned_potential": {"cell_A": [[0.0, 10.009, 0.0], [-8.668, -5.004, 0.0], [0.0, 0.0, 33.185]], "symbols": ["Mo", "N", "Si", "N", "N", "Si", "N", "Mo", "N", "Si", "N", "N", "Si", "N", "Mo", "N", "Si", "N", "N", "Si", "N", "Mo", "N", "Si", "N", "N", "Si", "N", "Mo", "N", "Si", "N", "N", "Si", "N", "Mo", "N", "Si", "N", "N", "Si", "N", "Mo", "N", "Si", "N", "N", "Si", "N", "Mo", "N", "Si", "N", "N", "Si", "N", "Mo", "N", "Si", "N", "N", "Si", "N", "Mo", "N", "Si", "N", "N", "Si", "N", "Mo", "N", "Si", "N", "N", "Si", "N", "Mo", "N", "Si", "N", "N", "Si", "N", "Pt", "Pt", "Pt", "Pt", "Pt", "Pt", "Pt", "Pt", "Pt", "Pt", "Pt", "Pt", "Pt", "Pt", "Pt", "Pt", "Pt", "Pt", "Pt", "Pt", "Pt", "Pt", "Pt", "Pt", "Pt", "Pt", "Pt", "Pt", "Pt", "Pt", "Pt", "Pt", "Pt", "Pt", "Pt", "Pt", "Pt", "Pt", "Pt", "Pt", "Pt", "Pt", "Pt", "Pt", "Pt", "Pt", "Pt", "Pt", "Pt", "Pt", "Pt", "Pt", "Pt", "Pt", "Pt", "Pt", "Pt", "Pt", "Pt", "Pt", "Pt", "Pt", "Pt", "Pt", "Pt"], "positions_A": [[-15.333, -1.741, 22.685], [-15.334, -0.072, 23.944], [-15.333, -0.073, 25.679], [-13.888, -0.907, 26.184], [-15.334, -0.07, 21.423], [-15.334, -0.073, 19.683], [-13.891, -0.909, 19.204], [-12.443, -1.741, 22.684], [-12.445, -0.072, 23.944], [-12.444, -0.074, 25.679], [-10.999, -0.907, 26.184], [-12.446, -0.072, 21.423], [-12.445, -0.075, 19.682], [-10.998, -0.908, 19.212], [-13.888, 0.761, 22.682], [-13.889, 2.429, 23.943], [-13.888, 2.428, 25.678], [-12.444, 1.595, 26.184], [-13.889, 2.429, 21.421], [-13.887, 2.428, 19.682], [-12.443, 1.592, 19.2], [-15.332, 3.262, 22.683], [-15.333, 4.931, 23.944], [-15.333, 4.93, 25.679], [-13.888, 4.097, 26.184], [-15.332, 4.931, 21.427], [-15.33, 4.932, 19.687], [-13.885, 4.097, 19.203], [-10.999, 0.76, 22.684], [-11.001, 2.429, 23.944], [-11.0, 2.428, 25.679], [-9.554, 1.595, 26.185], [-11.002, 2.428, 21.426], [-10.998, 2.427, 19.687], [-9.552, 1.594, 19.216], [-12.444, 3.262, 22.683], [-12.445, 4.931, 23.944], [-12.444, 4.93, 25.679], [-10.999, 4.097, 26.184], [-12.446, 4.932, 21.426], [-12.441, 4.93, 19.686], [-10.996, 4.096, 19.211], [-13.888, 5.765, 22.685], [-13.889, 7.435, 23.945], [-13.888, 7.433, 25.68], [-12.443, 6.599, 26.185], [-13.888, 7.436, 21.428], [-13.888, 7.433, 19.689], [-12.442, 6.598, 19.212], [-8.109, 0.76, 22.686], [-8.111, 2.43, 23.946], [-8.11, 2.429, 25.68], [-6.665, 1.595, 26.185], [-8.111, 2.43, 21.432], [-8.11, 2.428, 19.697], [-6.665, 1.596, 19.217], [-9.555, 3.263, 22.685], [-9.555, 4.932, 23.945], [-9.554, 4.931, 25.68], [-8.109, 4.098, 26.184], [-9.556, 4.933, 21.428], [-9.554, 4.932, 19.688], [-8.111, 4.096, 19.213], [-10.999, 5.765, 22.685], [-11.0, 7.434, 23.945], [-10.999, 7.433, 25.68], [-9.554, 6.6, 26.184], [-10.999, 7.434, 21.428], [-10.999, 7.434, 19.689], [-9.554, 6.601, 19.208], [-8.109, 5.765, 22.683], [-8.11, 7.434, 23.944], [-8.11, 7.433, 25.679], [-6.665, 6.6, 26.183], [-8.109, 7.434, 21.423], [-8.11, 7.436, 19.682], [-6.666, 6.601, 19.197], [-9.553, 8.266, 22.684], [-9.555, 9.936, 23.945], [-9.555, 9.935, 25.68], [-8.109, 9.102, 26.184], [-9.554, 9.935, 21.429], [-9.553, 9.936, 19.691], [-8.108, 9.105, 19.209], [0.0, -0.002, 16.162], [-0.658, 2.695, 16.164], [-2.663, 0.77, 16.163], [-4.661, -1.146, 16.17], [-6.662, -3.079, 16.176], [-1.319, 5.389, 16.159], [-3.32, 3.464, 16.166], [-5.329, 1.549, 16.163], [-7.328, -0.377, 16.164], [-1.99, 8.084, 16.158], [-3.984, 6.159, 16.173], [-5.993, 4.237, 16.166], [-7.992, 2.313, 16.157], [-7.557, 3.85, 13.852], [-8.223, -3.465, 13.852], [-1.556, -0.385, 13.852], [-3.556, 7.699, 13.852], [-5.556, 5.774, 13.852], [-0.222, 4.234, 13.852], [-2.222, 2.31, 13.852], [-4.223, 0.385, 13.852], [-6.223, -1.54, 13.852], [-0.889, 6.929, 13.852], [-2.889, 5.004, 13.852], [-4.89, 3.08, 13.852], [-6.89, 1.155, 13.852], [-6.445, 2.695, 11.586], [-7.112, 5.389, 11.586], [-0.444, 8.469, 11.586], [-2.445, 6.544, 11.586], [-4.445, 4.619, 11.586], [-7.779, -1.925, 11.586], [-1.111, 1.155, 11.586], [-3.112, -0.77, 11.586], [-5.112, -2.695, 11.586], [-8.446, 0.77, 11.586], [-1.778, 3.85, 11.586], [-3.778, 1.925, 11.586], [-5.779, 0.0, 11.586], [-5.334, 1.54, 9.313], [-6.001, 4.234, 9.313], [-8.001, 2.31, 9.313], [-1.334, 5.389, 9.313], [-3.334, 3.465, 9.313], [-6.668, -3.08, 9.313], [0.0, 0.0, 9.313], [-2.0, 8.084, 9.313], [-4.0, 6.159, 9.313], [-7.334, -0.385, 9.313], [-0.667, 2.695, 9.313], [-2.667, 0.77, 9.313], [-4.667, -1.155, 9.313], [-4.223, 0.385, 7.0], [-4.89, 3.08, 7.0], [-6.89, 1.155, 7.0], [-0.222, 4.234, 7.0], [-2.222, 2.31, 7.0], [-5.556, 5.774, 7.0], [-7.557, 3.85, 7.0], [-0.889, 6.929, 7.0], [-2.889, 5.004, 7.0], [-6.223, -1.54, 7.0], [-8.223, -3.465, 7.0], [-1.556, -0.385, 7.0], [-3.556, 7.699, 7.0]]}, "structure_after_dft": {"cell_A": [[0.0, 10.009, 0.0], [-8.668, -5.004, 0.0], [0.0, 0.0, 33.185]], "symbols": ["Mo", "N", "Si", "N", "N", "Si", "N", "Mo", "N", "Si", "N", "N", "Si", "N", "Mo", "N", "Si", "N", "N", "Si", "N", "Mo", "N", "Si", "N", "N", "Si", "N", "Mo", "N", "Si", "N", "N", "Si", "N", "Mo", "N", "Si", "N", "N", "Si", "N", "Mo", "N", "Si", "N", "N", "Si", "N", "Mo", "N", "Si", "N", "N", "Si", "N", "Mo", "N", "Si", "N", "N", "Si", "N", "Mo", "N", "Si", "N", "N", "Si", "N", "Mo", "N", "Si", "N", "N", "Si", "N", "Mo", "N", "Si", "N", "N", "Si", "N", "Pt", "Pt", "Pt", "Pt", "Pt", "Pt", "Pt", "Pt", "Pt", "Pt", "Pt", "Pt", "Pt", "Pt", "Pt", "Pt", "Pt", "Pt", "Pt", "Pt", "Pt", "Pt", "Pt", "Pt", "Pt", "Pt", "Pt", "Pt", "Pt", "Pt", "Pt", "Pt", "Pt", "Pt", "Pt", "Pt", "Pt", "Pt", "Pt", "Pt", "Pt", "Pt", "Pt", "Pt", "Pt", "Pt", "Pt", "Pt", "Pt", "Pt", "Pt", "Pt", "Pt", "Pt", "Pt", "Pt", "Pt", "Pt", "Pt", "Pt", "Pt", "Pt", "Pt", "Pt", "Pt"], "positions_A": [[-15.336, -1.744, 22.686], [-15.336, -0.076, 23.931], [-15.336, -0.076, 25.667], [-13.892, -0.91, 26.163], [-15.337, -0.074, 21.441], [-15.338, -0.076, 19.705], [-13.895, -0.911, 19.22], [-12.447, -1.744, 22.688], [-12.447, -0.076, 23.932], [-12.447, -0.076, 25.667], [-11.002, -0.91, 26.163], [-12.448, -0.076, 21.443], [-12.448, -0.079, 19.707], [-11.004, -0.912, 19.226], [-13.892, 0.758, 22.686], [-13.892, 2.426, 23.931], [-13.892, 2.426, 25.666], [-12.447, 1.592, 26.163], [-13.892, 2.425, 21.44], [-13.891, 2.425, 19.704], [-12.448, 1.588, 19.214], [-15.336, 3.26, 22.686], [-15.336, 4.928, 23.931], [-15.336, 4.928, 25.666], [-13.892, 4.094, 26.163], [-15.334, 4.927, 21.442], [-15.334, 4.929, 19.706], [-13.888, 4.093, 19.216], [-11.002, 0.757, 22.687], [-11.002, 2.426, 23.931], [-11.002, 2.426, 25.666], [-9.558, 1.592, 26.162], [-11.004, 2.424, 21.442], [-11.002, 2.424, 19.705], [-9.558, 1.59, 19.226], [-12.447, 3.259, 22.687], [-12.447, 4.928, 23.932], [-12.447, 4.928, 25.667], [-11.002, 4.094, 26.163], [-12.447, 4.927, 21.444], [-12.445, 4.928, 19.709], [-11.002, 4.092, 19.224], [-13.891, 5.762, 22.687], [-13.892, 7.431, 23.932], [-13.892, 7.43, 25.667], [-12.447, 6.596, 26.163], [-13.891, 7.432, 21.444], [-13.892, 7.43, 19.708], [-12.446, 6.595, 19.228], [-8.113, 0.758, 22.686], [-8.113, 2.426, 23.931], [-8.113, 2.426, 25.666], [-6.669, 1.592, 26.162], [-8.113, 2.426, 21.442], [-8.114, 2.426, 19.705], [-6.667, 1.592, 19.226], [-9.558, 3.26, 22.686], [-9.557, 4.928, 23.932], [-9.558, 4.928, 25.667], [-8.113, 4.094, 26.162], [-9.559, 4.929, 21.444], [-9.559, 4.929, 19.708], [-8.115, 4.096, 19.224], [-11.002, 5.762, 22.689], [-11.002, 7.431, 23.933], [-11.002, 7.43, 25.668], [-9.557, 6.596, 26.163], [-11.002, 7.43, 21.446], [-11.003, 7.43, 19.711], [-9.558, 6.598, 19.226], [-8.113, 5.762, 22.687], [-8.112, 7.43, 23.932], [-8.113, 7.43, 25.667], [-6.668, 6.596, 26.163], [-8.112, 7.43, 21.442], [-8.114, 7.432, 19.707], [-6.669, 6.599, 19.212], [-9.557, 8.264, 22.688], [-9.557, 9.933, 23.931], [-9.558, 9.932, 25.667], [-8.113, 9.098, 26.163], [-9.557, 9.931, 21.443], [-9.558, 9.932, 19.706], [-8.111, 9.1, 19.222], [0.0, -0.006, 16.111], [-0.668, 2.691, 16.109], [-2.668, 0.771, 16.106], [-4.672, -1.149, 16.119], [-6.669, -3.084, 16.124], [-1.33, 5.391, 16.11], [-3.328, 3.466, 16.108], [-5.336, 1.542, 16.109], [-7.34, -0.385, 16.114], [-1.999, 8.088, 16.112], [-3.995, 6.163, 16.121], [-5.996, 4.231, 16.116], [-8.001, 2.309, 16.108], [-7.557, 3.85, 13.814], [-8.223, -3.465, 13.814], [-1.556, -0.385, 13.814], [-3.556, 7.699, 13.814], [-5.556, 5.774, 13.814], [-0.222, 4.234, 13.814], [-2.222, 2.31, 13.814], [-4.223, 0.385, 13.814], [-6.223, -1.54, 13.814], [-0.889, 6.929, 13.814], [-2.889, 5.004, 13.814], [-4.89, 3.08, 13.814], [-6.89, 1.155, 13.814], [-6.445, 2.695, 11.57], [-7.112, 5.389, 11.57], [-0.444, 8.469, 11.57], [-2.445, 6.544, 11.57], [-4.445, 4.619, 11.57], [-7.779, -1.925, 11.57], [-1.111, 1.155, 11.57], [-3.112, -0.77, 11.57], [-5.112, -2.695, 11.57], [-8.446, 0.77, 11.57], [-1.778, 3.85, 11.57], [-3.778, 1.925, 11.57], [-5.779, 0.0, 11.57], [-5.334, 1.54, 9.325], [-6.001, 4.234, 9.325], [-8.001, 2.31, 9.325], [-1.334, 5.389, 9.325], [-3.334, 3.465, 9.325], [-6.668, -3.08, 9.325], [0.0, 0.0, 9.325], [-2.0, 8.084, 9.325], [-4.0, 6.159, 9.325], [-7.334, -0.385, 9.325], [-0.667, 2.695, 9.325], [-2.667, 0.77, 9.325], [-4.667, -1.155, 9.325], [-4.223, 0.385, 7.032], [-4.89, 3.08, 7.032], [-6.89, 1.155, 7.032], [-0.222, 4.234, 7.032], [-2.222, 2.31, 7.032], [-5.556, 5.774, 7.032], [-7.557, 3.85, 7.032], [-0.889, 6.929, 7.032], [-2.889, 5.004, 7.032], [-6.223, -1.54, 7.032], [-8.223, -3.465, 7.032], [-1.556, -0.385, 7.032], [-3.556, 7.699, 7.032]]}}], "run_times": ["starting structure from the learned potential PET-MAD, 2 runs (136 to 149 atoms): 58 to 124 s each on 16 vCPUs (AMD EPYC, Intel Xeon).", "r²SCAN+rVV10 relaxation in our DFT code, 2 runs (136 to 149 atoms): 250 to 601 s each on 60 vCPUs (AMD EPYC).", "r²SCAN+rVV10 single point in our DFT code, 2 runs (136 to 149 atoms): 298 to 354 s each on 60 vCPUs (AMD EPYC).", "r²SCAN+rVV10 single points on the whole and its two parts in our DFT code, 2 runs (136 to 149 atoms): 139 to 151 s each on 60 vCPUs (AMD EPYC)."]}